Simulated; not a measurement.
{"formula": "MgTiZn4", "space_group": "Pmmm", "property": "magnetic ground state among collinear orders", "method": {"name": "r²SCAN", "program": "dft", "known_error": "On metals with no moment on V to Ni or in an f shell in our tests, it told rightly whether a magnet has a net moment or is an antiferromagnet in 4 of 7, gave moments to 7 of 18 that have no magnetic order, and made weak magnets' moments several times too large. Its competing phases and elements may have used any of our builds. Put on one zero, their energies agreed within 0.13 meV per atom in nine of ten, but about one magnetic run in fifty ended in another state."}, "notes": ["The moments are spins alone, and a site's is that within a sphere whose radius is about 0.4 of its atom's shortest bond.", "r²SCAN can give a metal moments that are too large, or that the real one lacks, and can choose the wrong order."], "caution": "Some of these results are doubtful; see the notes after them.", "structure": {"cell": {"a": 2.908, "b": 4.291, "c": 7.486}, "sites": [["Mg", "1a", 0, 0, 0], ["Ti", "1g", 0, 0.5, 0.5], ["Zn", "2s", 0.5, 0, 0.3377], ["Zn", "2t", 0.5, 0.5, 0.1699]], "relaxed_in": "r²SCAN", "starting_structure": "a calculated one from the Alexandria database"}, "values": {"magnetic_order": "antiferromagnetic", "kind_of_order_is_decided_in_this_method": true, "net_moment_μB_per_formula_unit": 0.0, "site_moments_μB": {"Ti": [0.88, -0.88]}, "list_of_orders": [{"order": "the ground state's order (spins opposed in none of the Ti–Ti pairs at 2.91 Å, all at 4.28 Å and none at 7.48 Å)", "energy_meV_per_magnetic_atom": -27}, {"order": "parallel spins", "energy_meV_per_magnetic_atom": 0}, {"order": "spins opposed in none of the Ti–Ti pairs at 2.91 Å, all at 4.28 Å and all at 7.48 Å", "energy_meV_per_magnetic_atom": 3.3}, {"order": "spins opposed in none of the Ti–Ti pairs at 2.91 Å, none at 4.28 Å and all at 7.48 Å", "energy_meV_per_magnetic_atom": 7.1}, {"order": "spins opposed in all of the Ti–Ti pairs at 2.91 Å, all at 4.28 Å and none at 7.48 Å (0.5 μB on Ti)", "energy_meV_per_magnetic_atom": 37}]}, "ground_state": {"method": "r²SCAN", "program": "dft", "energy_above_hull_meV_per_atom": 50}, "notes_on_the_results": {"notes": ["By their coarse meshes of k-points, the list's energies can be several meV off.", "Spins are parallel out to 2.91 Å, and opposed in all of the Ti–Ti pairs at 4.29 Å and in all at 5.18 Å. The spins form alternating (010) layers, 4.3 Å apart.", "This is the lowest state found from 12 collinear starts. The list's distances and energies, per Ti, are from rougher runs with fewer k-points, on the structure relaxed from parallel spins. With the two compared states relaxed and with the full k-points, this state lies 24 meV per Ti below parallel spins. The list leaves out further states, from +30 up."]}}